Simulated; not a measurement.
{"formula": "V5MoGe2", "space_group": "P-4m2", "property": "magnetic ground state among collinear orders", "method": {"name": "r²SCAN", "program": "dft", "known_error": "On metals of V to Ni other than oxides and halides in our tests, it told rightly whether a magnet has a net moment or is an antiferromagnet in 82 of 96, made strong magnets' net moments 14% too large on average, and gave moments to 13 of 22 that have no magnetic order. Its competing phases and elements may have used any of our builds. Put on one zero, their energies agreed within 0.13 meV per atom in nine of ten, but about one magnetic run in fifty ended in another state."}, "values": {"magnetic_order": "none", "kind_of_order_is_decided_in_this_method": true, "net_moment_μB_per_formula_unit": 0.0}, "structure": {"cell": {"a": 4.754, "c": 4.8}, "sites": [["V", "1a", 0, 0, 0], ["V", "4k", 0.2504, 0.5, 0.2542], ["Mo", "1d", 0, 0, 0.5], ["Ge", "2g", 0, 0.5, 0.7596]], "relaxed_in": "r²SCAN", "starting_structure": "a calculated one from the Open Quantum Materials Database"}, "ground_state": {"method": "r²SCAN", "program": "dft", "energy_above_hull_meV_per_atom": 0}, "notes_on_the_results": {"notes": ["No lower state came from starting with parallel or opposed spins."]}}